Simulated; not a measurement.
{"formula": "YPdGa5", "space_group": "P4/mmm", "property": "Bader charges", "method": {"name": "r²SCAN, with Bader's analysis of the density", "program": "our DFT code", "known_error": "In our tests on over 100 crystals, our DFT code's and VASP's mean charges of an element differed by 0.01 e in the median, and by about 0.3 e at most, in perchlorates, where our DFT code's match a calculation with all the electrons."}, "notes": ["Sites are numbered by element in the order of the structure's list, and are given only where an element's atoms differ by 0.05 e or more.", "A Bader charge is not an oxidation state: in a salt it's usually smaller, and in an alloy it also counts how the atoms share the space.", "Our own script averages the atoms' charges, and gives any maximum of the density on a bond between two like atoms of a non-metal or metalloid to those atoms.", "Electrons between the atoms, as in an electride, count as an atom's unless the density has a maximum there."], "structure": {"cell": {"a": 4.351, "c": 6.793}, "sites": [["Y", "1a", 0, 0, 0], ["Pd", "1b", 0, 0, 0.5], ["Ga", "1c", 0.5, 0.5, 0], ["Ga", "4i", 0, 0.5, 0.2982]], "relaxed_in": "r²SCAN", "starting_structure": "a calculated one from the Alexandria database"}, "values": {"mean_charges_e": {"Y": 1.52, "Pd": -0.95, "Ga": -0.11}, "charges_of_unlike_sites_e": {"Ga1": -0.45, "Ga2": -0.03}, "mean_basin_volumes_Å3": {"Y": 15.0, "Pd": 19.6, "Ga": 18.8}}, "ground_state": {"method": "r²SCAN", "program": "our DFT code", "energy_above_hull_meV_per_atom": 25, "magnetic_order": "none"}, "run_times": {"this_property": ["Our DFT code, r²SCAN single point with Bader charges (7 atoms, 640 k-points): 21 s on 4 vCPUs (AMD EPYC)."]}}